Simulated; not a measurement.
{"property": "migration barrier, by several methods", "host": "GaN", "host_structure": "wurtzite", "defect": "interstitial P", "charge": -1, "unpaired_electrons": 0, "definition": "The highest point of the lowest path that was found on which the guest can travel without end in at least one direction, counted from the defect's lowest form (a form is a relaxed local minimum), at a fixed charge and spin. As for diffusion in equilibrium, the path needn't pass through that form, though a guest that starts there has to get out of it first. The guest may take a host atom's site while that atom stays beside it (within 3.3 Å for the lowest form, unless the path has a lower one, and about 4.7 Å on the way, or 0.3 Å more in the larger cell). It leaves out the energy to form the defect, and any trapping at others. That path is r²SCAN's, for travel within the (0 0 1) plane. A rough first look in r²SCAN tried the charges +5, +3, +1 and −1. This one was taken as the lowest of those over part of the gap. It needn't be the stable one at a given Fermi level.", "in_every_method": "The structures are r²SCAN's, in fixed supercells on the host's r²SCAN lattice, and the other methods' values are at those. A method shares the doubts of those that it builds on. There is no zero-point, thermal or spin–orbit term, and the two functionals have no added dispersion term. The values are for supercells with no spin polarisation, and a state with opposite moments on two parts of the defect can be lower. A charged cell has a uniform background, and no correction, which would nearly cancel in a barrier.", "check_against_measurements": "Only the two functionals were set against measurements of anything like this defect. The search can miss a lower form or path, which no later method would mend, and a measured barrier can include trapping or be along a harder direction.", "methods": [{"method": "r²SCAN", "program": "dft", "how": "Plane-wave PAW DFT, on the host's r²SCAN lattice, with the supercell fixed and all atoms free. Forms were relaxed from many starts and joined by climbing-image elastic bands, in r²SCAN at 420 eV, in 96 sites with one mean-value k-point. The search then went on from its low forms and hops in 300 sites with one mean-value k-point. In all it took 255 relaxations and 217 bands in r²SCAN. r²SCAN's barrier is from single points on the deciding structures, at 520 eV with 2×2×2 k-points. Those runs were made earlier, and aren't among the times below.", "known_error": "It missed 10 loosely measured barriers of interstitials, most in nitrides, by 0.43 eV on average (at worst 1.15 too low).", "doubts": ["Some of these results are doubtful; see the notes after them."], "barrier_eV": 1.4, "notes_on_the_results": {"doubts": ["In r²SCAN a form with the displaced host atom further from the guest, or the host further rearranged, lies up to 0.5 eV below the lowest compact form. It isn't the zero here, so the barrier may be too low by that much, or the defect may break up before it travels."]}}, {"method": "HSE06", "program": "dft", "how": "r²SCAN's value, plus the change from r²SCAN to HSE06 in self-consistent single points, in 96 sites at 520 eV with one mean-value k-point.", "known_error": "With its own structures it did about as well as r²SCAN on those.", "doubts": ["Some of these results are doubtful; see the notes after them."], "barrier_eV": 1.46, "notes_on_the_results": {"doubts": ["In earlier runs, with structures that HSE06 relaxed itself, its barrier was 1.66 eV, so r²SCAN's may not suit this or the later methods."]}}, {"method": "RPA+ on r²SCAN's orbitals", "program": "dft", "how": "r²SCAN's value, plus the change from r²SCAN to exact exchange with random-phase correlation and a local short-range correction, evaluated once on r²SCAN's orbitals. That is for the whole cell of 96 sites at 500 eV, without the cores' correlation, at the one k-point (½, ½, 0).", "known_error": "It wasn't checked on this sort of defect, and was no nearer than r²SCAN to other guests' measured barriers. Another k-point moved its change by up to 0.24 eV in a test with a small gap, and by 0.03 or less in four others.", "barrier_eV": 1.25, "each_run_with_its_scf": ["42.4 minutes on 32 vCPUs, with 29 GiB", "32.3 minutes on 32 vCPUs, with 29 GiB"]}, {"method": "RPA+ on HSE06's orbitals", "program": "dft", "how": "HSE06's value, plus the change from HSE06 to exact exchange with random-phase correlation and a local short-range correction, evaluated once on HSE06's orbitals. That is for the whole cell of 96 sites at 500 eV, without the cores' correlation, at the one k-point (½, ½, 0).", "known_error": "It wasn't checked on this sort of defect, and was no nearer than r²SCAN to other guests' measured barriers. Other k-points moved its change by up to 0.05 eV in five hops in Si and Ge.", "barrier_eV": 1.27, "each_run_with_its_scf": ["34.4 minutes on 32 vCPUs, with 37 GiB", "39.8 minutes on 32 vCPUs, with 36 GiB"]}, {"method": "CCSD(T) embedded in RPA+", "program": "dft", "how": "The value in RPA+ on HSE06's orbitals, plus the change when coupled cluster with singles, doubles and perturbative triples replaces it for a region around the defect, in the same cell and at the same k-point. It keeps about 8 to 11 virtual natural orbitals for each occupied one, with an MP2 correction for more. The rest of the crystal stays in RPA+.", "known_error": "It wasn't checked on this sort of defect, and was no nearer than r²SCAN to other guests' measured barriers. A larger region or more virtual orbitals moved it by up to 0.03 eV in five simple closed-shell hops.", "why_null": "It wasn't run, since a region of whole shells, with all the nearest neighbours of the atoms that change, would have over about 48 occupied orbitals, the limit that was set for these machines' memory.", "barrier_eV": null}], "structures": {"about": "r²SCAN's places in the smaller cell, in Å, of the atoms near the change, at the minimum and then at the saddle, where like atoms are paired by nearness. The saddle needn't lie beside the minimum, so the arrows needn't show a single hop, and an atom's periodic image may be nearer to the guest than the place that is shown.", "unit_cell_ang": [[3.183, 0.0, 0.0], [-1.591, 2.757, 0.0], [0.0, 0.0, 5.183]], "supercell_ang": [[0.0, 0.0, -10.367], [9.549, -5.513, 0.0], [-9.549, -5.513, 0.0]], "atoms": ["P 0.00 0.00 0.00 → 0.52 -1.56 -0.04", "N 0.00 2.36 -2.13 → -0.42 0.25 -0.07", "N 0.01 1.27 -3.03 → 0.00 1.84 -2.54", "Ga 0.00 1.73 -4.76 → 0.00 1.82 -4.47", "Ga 0.00 -0.31 -2.19 → -0.02 -0.03 -1.93", "Ga -1.70 2.89 -1.77 → -1.59 2.73 -1.85", "Ga 1.69 2.89 -1.77 → 1.58 2.74 -1.86", "Ga 0.00 2.10 0.68 → -0.07 1.88 0.73", "Ga -1.78 -1.05 0.77 → -1.68 -1.01 0.73", "N 1.64 -2.85 0.08 → 1.61 -3.29 -0.07", "Ga 1.78 -1.05 0.77 → 2.03 -0.69 1.06", "Ga 0.00 -3.68 0.72 → -0.10 -3.75 0.73", "Ga 1.63 -2.86 -1.87 → 1.57 -2.79 -1.93", "N 0.00 -0.17 -5.30 → -0.01 -0.02 -5.11", "N -1.64 -2.85 0.08 → -1.80 -2.91 0.08", "N -1.70 2.87 0.19 → -1.66 2.78 0.09", "N -3.25 -0.02 0.07 → -3.26 -0.04 0.09", "N 1.70 -1.11 -2.61 → 1.64 -0.91 -2.61", "N -1.66 4.69 -2.50 → -1.59 4.56 -2.50", "N 1.66 4.69 -2.50 → 1.59 4.58 -2.49", "N 1.70 2.87 0.19 → 1.56 2.74 0.10", "N -1.70 -1.11 -2.61 → -1.63 -0.96 -2.55", "Ga -1.63 -2.86 -1.87 → -1.60 -2.78 -1.84", "N 1.61 2.76 -5.16 → 1.60 2.74 -5.09", "N -1.61 2.76 -5.15 → -1.60 2.74 -5.10", "Ga 0.00 5.48 -1.87 → -0.01 5.50 -1.85", "Ga 1.60 -0.98 -4.55 → 1.62 -0.92 -4.52", "Ga -1.61 -0.98 -4.55 → -1.60 -0.95 -4.48", "Ga 0.00 -0.06 3.16 → -0.01 -0.01 3.31", "N 3.16 1.83 -2.48 → 3.18 1.83 -2.47", "N -3.16 1.83 -2.48 → -3.18 1.81 -2.49", "N 0.00 1.86 2.67 → 0.00 1.83 2.69", "N -1.66 -0.98 2.69 → -1.60 -0.94 2.69", "N 1.66 -0.98 2.69 → 1.71 -0.87 2.89", "Ga -3.20 1.81 0.75 → -3.18 1.78 0.72", "N 3.25 -0.02 0.07 → 3.40 0.10 0.10", "Ga -3.14 -0.03 -1.89 → -3.18 -0.03 -1.85"]}, "run_times": ["r²SCAN single point, in the DFT code, 2 runs (97 atoms): 7 to 14 s each on 16 vCPUs (AMD EPYC, Intel Xeon).", "HSE06 single point, in the DFT code, 2 runs (97 atoms): 33 to 55 s each on 16 vCPUs (AMD EPYC, Intel Xeon).", "RPA+ single point on r²SCAN's orbitals, in the DFT code, 2 runs (97 atoms): 1,937 to 2,545 s each on 32 vCPUs (AMD EPYC).", "RPA+ single point on HSE06's orbitals, in the DFT code, 2 runs (97 atoms): 2,065 to 2,388 s each on 32 vCPUs (AMD EPYC)."]}